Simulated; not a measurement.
{"fragment": "C6H6", "formula": "C6H6", "abbreviations": {"C6H6": "benzene, C6H6"}, "face": "Rh(211)", "about": "Part of a network of reactions for the thermal atomic layer deposition of Rh on itself. The slab was cut from the crystal at rev-vdW-DF2's lattice (a = 3.811 Å), and is 8.4 Å thick, with its lowest 50% of atoms held. It has (111) terraces three atoms wide, between (100) steps. In rev-vdW-DF2's tests of this slab with Cl, CO and an adatom, a finer k-mesh than the energies' moved an energy of adsorption by up to 0.02 eV (1.3%), a wider cell (where the site was the same) by 0.006 eV (0.4%), and more held layers by 0.03 eV (1.7%), where the percentages are of those energies' mean size. The clean slab has no moment in rev-vdW-DF2, but r²SCAN+rVV10 has a magnetic state that is 2 meV an atom lower, which isn't used.", "method": "Plane-wave PAW DFT. rev-vdW-DF2 made the structures and vibrations, from starts that learned potentials proposed, and r²SCAN+rVV10, optB88-vdW and RPBE are single points on those structures. optB88-vdW is close kin to rev-vdW-DF2, so their agreement shows little, and RPBE has no dispersion, so it binds large fragments too weakly. A star marks what is adsorbed. Each fragment is alone in its cell on a clean face, where a film that grows is crowded and rough. Energies are electronic, with no zero-point energy unless they say so. The slab is Rh72, with its lowest 36 atoms held, in a cell of 1.07 nm² by 25 Å, with a dipole correction. Its k-mesh is 2×2 shifted for structures and 3×3 for energies, which are extrapolated from a Gaussian smearing of 0.2 eV. Each energy had a search for lower electronic states. rev-vdW-DF2's also tested for a magnet, and the other methods have spin only where it found one. Free molecules and solids were relaxed in rev-vdW-DF2 too, in cells and meshes of their own, and each method has one cutoff for them and the slab. Atoms count as bonded within 1.22 times the sum of their covalent radii plus 0.1 Å, and hollows of different stacking aren't told apart. Wavenumbers are with the slab held still, so by the reduced mass the stretch of a bond to one of its atoms is too low, by up to about half where that atom is much the lighter.", "search": "The learned potential PET-MAD relaxed 112 starts, which were made by docking it at random sites. It then tried 96 changes to the lowest. Another learned potential relaxed 144 more starts. DFT relaxed 5 of the proposed structures.", "known_errors": ["Against 9 binding energies of H, O and small molecules on Ru, Rh and Ir, derived from measurements, the mean absolute error was 0.33 eV (29% of the mean size) in rev-vdW-DF2, 0.49 (43%) in r²SCAN+rVV10, 0.33 (29%) in optB88-vdW and 0.29 (25%) in RPBE. In rev-vdW-DF2, all of them were too strong. RPBE's error is mostly that of NH₃ and two alkanes, which it binds too weakly or not at all. In rev-vdW-DF2, 7 differences between them of over 0.2 eV (0.61 on average) were 25% off, and 100% had the right sign. So rev-vdW-DF2 missed our pass mark (0.2 eV and 25%, with differences under 50% off and 85% right in sign). Trends between faces are barely tested. No measured case had a halogen, a precursor or a large ligand, or was on Mo or a compound.", "A random 75 early fragments were searched again, about three times as hard and from another seed. In rev-vdW-DF2 that found a state over 0.1 eV lower (3% of a mean formation energy) in 6 of them, by at most 0.8 eV. The larger ones among them had had about 50 to 65 starts on PET-MAD, where later ones have 112."], "first_starts_that_became_something_else_on_PET-MAD": {"cyclo[CCHCHCHCHCH]* + H*": 15, "cyclo[CCHCCHCHCH]* + 2 H*": 1}, "adsorption_energy_eV": {"reaction": "C6H6(g) → C6H6*", "rev-vdW-DF2": -2.54, "r²SCAN+rVV10": -2.94, "optB88-vdW": -2.4, "RPBE": -0.98, "range": "1.96 eV, 88% of their mean size (0.54 eV without RPBE)", "signs": "agree"}, "formation_energy_eV": {"reaction": "6 CH4(g) → C6H6* + 9 H2(g)", "rev-vdW-DF2": 3.82, "r²SCAN+rVV10": 4.33, "optB88-vdW": 3.87, "RPBE": 6.02, "range": "2.20 eV, 49% of their mean size (0.51 eV without RPBE)", "signs": "agree"}, "desorption": {"about": "Whole, by detailed balance with an ideal gas, assuming that every collision sticks with no barrier, on 15 sites a nm². It may react sooner. The adsorbate's atoms vibrate harmonically on a rigid slab, with imaginary modes and those under 50 cm⁻¹ raised to that, which understates the entropy of what is loosely bound.", "°C": [200, 300, 400], "rev-vdW-DF2_zero_point_change_on_adsorbing_eV": -0.01, "free_energy_of_adsorption_at_10_Pa_eV": {"rev-vdW-DF2": [-1.27, -1.0, -0.74], "r²SCAN+rVV10": [-1.67, -1.4, -1.14], "optB88-vdW": [-1.13, -0.86, -0.6], "RPBE": [0.3, 0.57, 0.83]}, "log10_rate_constant_per_s": {"rev-vdW-DF2": [-9.5, -4.9, -1.7], "r²SCAN+rVV10": [-13.8, -8.4, -4.7], "optB88-vdW": [-8.0, -3.7, -0.6], "RPBE": [7.2, 8.9, 10.1], "range": [21.0, 17.3, 14.8], "range_without_RPBE": [5.8, 4.7, 4.1]}}, "in_rev-vdW-DF2": {"bonded": "C to 1 Rh (×6)", "bonds_to_the_slab_Å": {"C1–Rh(s)": [2.24], "C3–Rh(s)": [2.24], "C5–Rh(s)": [2.16], "C7–Rh(s)": [2.2], "C9–Rh(s)": [2.2], "C11–Rh(s)": [2.16]}, "own_bonds_Å": {"C1–C3": 1.42, "C3–C5": 1.46, "C5–C7": 1.43, "C7–C9": 1.45, "C1–C11": 1.46, "C9–C11": 1.43}, "bader_charge_e": -0.12, "bader_charges_e": {"C1": -0.07, "C3": -0.07, "C5": -0.08, "C7": -0.07, "C9": -0.07, "C11": -0.08}, "work_function_eV": {"clean": 5.15, "with_it": 4.37}, "d_band_centre_of_the_bonded_atoms_when_clean_eV": -1.68, "largest_move_of_a_slab_atom_Å": 0.22, "wavenumbers_cm-1": "100 104 105 296 322 342 435 470 553 557 618 750 799 802 857 867 873 880 937 947 978 1100 1110 1127 1299 1329 1373 1378 1432 1439 3050 3053 3062 3070 3071 3082", "poses_and_their_eV_above_it_on_the_structures_mesh": [["C to 1 Rh (×6)", 0.0], ["C to 1 Rh (×6)", 0.12], ["C to 1 Rh (×4)", 0.43], ["C to 1 Rh (×5); C to 2 Rh", 0.47]], "structure_Å": "C1 0.00 0.00 1.62; H2 -1.01 -0.40 1.71; C3 1.10 -0.90 1.61; H4 0.91 -1.97 1.71; C5 2.44 -0.41 1.92; H6 3.18 -1.14 2.27; C7 2.66 0.98 2.15; H8 3.60 1.32 2.60; C9 1.54 1.90 2.15; H10 1.69 2.89 2.60; C11 0.22 1.41 1.92; H12 -0.64 1.99 2.28; Rh(s) 0.61 -0.38 -0.51; Rh(s) 3.09 0.47 0.06; Rh(s) 0.95 2.22 0.06"}, "run_times": ["a search for a fragment's poses with the learned potential PET-MAD (84 atoms): 617 s on 16 vCPUs (Intel Xeon).", "relaxations with a learned potential, and not DFT (84 atoms): 8 s on one shared H100.", "rev-vdW-DF2 relaxation of a slab, 6 runs (72 to 84 atoms): 34 to 575 s each on 16 vCPUs (AMD EPYC, Intel Xeon).", "rev-vdW-DF2 single point on a slab, with a search for lower electronic states, 3 runs (72 to 84 atoms): 25 to 363 s each on 16 vCPUs (AMD EPYC).", "r²SCAN+rVV10 single point on a slab, with a search for lower electronic states, 2 runs (72 to 84 atoms): 122 to 244 s each on 16 vCPUs (AMD EPYC, Intel Xeon).", "optB88-vdW single point on a slab, with a search for lower electronic states, 2 runs (72 to 84 atoms): 38 to 261 s each on 16 vCPUs (AMD EPYC, Intel Xeon).", "RPBE single point on a slab, with a search for lower electronic states, 2 runs (72 to 84 atoms): 29 to 105 s each on 16 vCPUs (AMD EPYC, Intel Xeon).", "rev-vdW-DF2 force constants of an adsorbate by finite differences in the DFT code, 2 runs (84 atoms): 931 to 2,079 s each on 16 vCPUs (Intel Xeon)."]}